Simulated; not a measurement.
{"formula": "MnInSn2Se4", "space_group": "P2/m", "property": "orbital make-up of the electronic states", "method": {"name": "r²SCAN+rVV10, with Löwdin's projections of the states", "program": "our DFT code", "known_error": "In our tests on 61 crystals, our DFT code and VASP agreed within 0.05 eV on a centre and 1 point on a share nine times in ten, but another choice of orbitals often changes a share by 10 to 60% of itself, and typically moves a centre by 0.1 eV, or by 0.3 for an early metal's d and 0.7 for a metal's p."}, "notes": ["Our DFT code projects the states on free atoms' orbitals, made orthogonal by Löwdin's method, and our own script averages over energy, so counts and shares are approximate.", "A shell's centre is the mean energy of the middle 80% of its filled states, over all its element's atoms, and its marks are the means around their 10% and 90% points. Its count includes its share of the bonds, so a formally empty shell has one too.", "Energies are from the Fermi level, and states are counted down to −12 eV, or −17 for In 5s, In 5p, Sn 5s, Sn 5p and Se 4p. A shell may have gaps between its marks, so its centre is a mean and needn't be a level. Weight in a distant band can pull a mark far out, and the centre too.", "Densities of states are of both spins, and are converged to about 5%, except beside narrow peaks and in dips. Those at the Fermi level are averaged over about 0.1 eV, so beside a steep edge they take in its tail.", "The rest of the states lies in shells that aren't named, such as most elements' outer s, or in no orbital, as between the atoms. Most metals' empty p shells aren't projected on, so their neighbours' counts and shares take in part of that weight.", "These states are calculated without spin–orbit coupling, which would split In 5p, Se 4p and Sn 5p.", "The remaining notes are on the crystal's structure and ground state.", "Without a U, r²SCAN+rVV10 can turn an insulating sulfide or selenide with moments into a metal, as r²SCAN did GaV₄S₈ in our tests, though most such metals had no gap in HSE06 either.", "r²SCAN+rVV10 can give a metal moments that are too large, or that the real one lacks, and can choose the wrong order."], "values": {"filled_shells": {"Mn 3d": {"electrons_per_atom": 5.3, "centre_eV": -4.03, "lower_mark_eV": -5.0, "upper_mark_eV": -2.3}, "In 5s": {"electrons_per_atom": 1.4, "centre_eV": -4.74, "lower_mark_eV": -9.5, "upper_mark_eV": -0.3}, "In 5p": {"electrons_per_atom": 1.5, "centre_eV": null, "lower_mark_eV": null, "upper_mark_eV": -1.9}, "Sn 5s": {"electrons_per_atom": 1.9, "centre_eV": -6.52, "lower_mark_eV": -9.2, "upper_mark_eV": -1.4}, "Sn 5p": {"electrons_per_atom": 1.7, "centre_eV": null, "lower_mark_eV": null, "upper_mark_eV": -1.5}, "Se 4p": {"electrons_per_atom": 4.6, "centre_eV": -3.85, "lower_mark_eV": -6.7, "upper_mark_eV": -1.7}}, "states_at_the_fermi_level_per_eV_per_atom": 0.24, "mean_states_per_eV_per_atom_in_ranges_from_the_fermi_level": {"−1.5 to 0 eV": 0.25, "−0.3 to 0 eV": 0.23, "0 to 0.3 eV": 0.26, "0 to 1.5 eV": 0.42}, "shares_at_the_fermi_level_percent": {"Se 4p": 31, "In 5s": 29, "Sn 5p": 20, "Mn 3d": 5, "Sn 5s": 4, "In 5p": 4, "the rest": 7}, "states_at_the_fermi_level_per_eV_per_atom_of_its_element": {"Mn 3d": 0.086, "In 5s": 0.56, "In 5p": 0.07, "Sn 5s": 0.04, "Sn 5p": 0.2, "Se 4p": 0.15}}, "structure": {"cell": {"a": 7.136, "b": 4.065, "c": 7.159, "beta": 109.15}, "sites": [["Mn", "1a", 0, 0, 0], ["In", "1f", 0, 0.5, 0.5], ["Sn", "1e", 0.5, 0.5, 0], ["Sn", "1g", 0.5, 0, 0.5], ["Se", "2m", 0.2348, 0, 0.7571], ["Se", "2n", 0.2259, 0.5, 0.2295]], "relaxed_in": "r²SCAN+rVV10", "starting_structure": "a calculated one from the Alexandria database"}, "ground_state": {"method": "r²SCAN+rVV10", "program": "our DFT code", "energy_above_hull_meV_per_atom": 98, "magnetic_order": "antiferromagnetic"}, "notes_on_the_results": {"notes": ["Part of In 5p lies far down, among the s bands, which pull its lower mark down to −14.2 eV, and can pull its centre too, which comes out at −6.68 eV, so neither is given as a value.", "Part of Sn 5p lies far down, among the s bands, which pull its lower mark down to −13.3 eV, and can pull its centre too, which comes out at −5.06 eV, so neither is given as a value.", "Within 1.5 eV of the Fermi level the density of states, per eV and atom and averaged over about 0.1 eV, is highest (1.33) at the upper end of that range. Within 1.5 eV of the Fermi level it is lowest (0.13) at +0.55 eV."]}, "run_times": {"this_property": ["Our DFT code, r²SCAN+rVV10 single point with density of states (16 atoms, 135 k-points, 800-point k-mesh for the density of states, spin-polarised): 78 s on 16 vCPUs (AMD EPYC)."]}}